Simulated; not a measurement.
{"formula": "Hf2N2S", "space_group": "P-3m1", "property": "point defect", "of": {"defect": "C on N's site"}, "method": {"name": "HSE06 supercell at one k-point, with the atoms held where r²SCAN left them after a search in PBEsol, and corrected for its size", "program": "VASP 6.6.1, with our DFT code for the band gap and the permittivities, and pydefect 0.10.1 for the correction"}, "notes": ["Charges from +3 to −1 were calculated, in a supercell of 60 atoms whose images lie 9.6 Å apart. There, at one mean-value k-point, away from Γ, VASP relaxed 15 defect structures with PBEsol, and then, with r²SCAN, the best at each charge that the defect held. A relaxation stops, often at its first step in the second functional, once it is predicted to gain under 4 meV more in the first or 8 meV in the second, and that gain is counted. One that runs out of steps may have up to 50 meV left. The size correction (after Kumagai and Oba) uses a static permittivity of 21 to 25 by axis.", "VASP then ran HSE06 on six of the defect's structures and on the perfect cell, with the atoms held. Those are the states that were stable in r²SCAN or might become so, and the hybrid hasn't tested any other charge. The valence-band top is the perfect cell's highest level, moved by r²SCAN's step from its k-point to the true top, and the gap of 1.8 eV is HSE06's by our DFT code. These values leave out spin–orbit coupling, which hardly changes the ground state's gap.", "Only the nearest neighbours are listed, so longer bonds may be left out.", "The remaining notes are on the crystal's structure and ground state.", "A real form can lie above another if it is made at high pressure or temperature. DFT can also misrank two forms, as r²SCAN puts rutile above anatase, and hcp Co above bcc.", "The gap in r²SCAN is typically 20 to 30% too narrow, by our tests."], "caution": "The crystal's structure or ground state is in some doubt; see the notes after the results.", "structure": {"cell": {"a": 3.579, "c": 6.418}, "sites": [["Hf", "2d", "1/3", "2/3", 0.2966], ["N", "2d", "1/3", "2/3", 0.6342], ["S", "1a", 0, 0, 0]], "relaxed_in": "r²SCAN", "starting_structure": "a calculated one from the Materials Project"}, "values": {"host_band_gap_eV": 1.76, "stable_charges": [2, 1, -1], "further_charges_may_be_stable": true, "transition_levels": [{"charges": "+2/+1", "above_valence_band_eV": 0.35, "below_conduction_band_eV": 1.41}, {"charges": "+1/-1", "above_valence_band_eV": 0.41, "below_conduction_band_eV": 1.35}]}, "ground_state": {"method": "r²SCAN", "program": "our DFT code", "energy_above_hull_meV_per_atom": 15, "magnetic_order": "none"}, "notes_on_the_results": {"notes": ["As the Fermi level rises through the gap, the defect's charge goes from +2 to +1, then −1. (+2/+1) lies 0.35 eV above the valence-band top and 1.41 eV below the conduction-band bottom. (+1/−1) lies 0.41 eV above the valence-band top and 1.35 eV below the conduction-band bottom. It takes more than one electron at once, but there the charge 0 lies 0.05 eV higher, so near that a negative U isn't shown.", "Counting from the valence-band top, the study from r²SCAN's energies, in the same gap, has (+2/0) at 0.25 eV; (0/−1) at 0.41 eV.", "At a charge of −1, it has 4 Hf at 2.12 Å, where N had 4 Hf at 2.11 to 2.17 Å. At a charge of +1, it has 1 N at 1.59 Å and 2 Hf at 2.09 to 2.21 Å, where N had 4 Hf at 2.11 to 2.17 Å (of which 2 Hf are now 2.32 to 2.36 Å away), and lies 0.6 Å off the site. At a charge of +2, with one unpaired electron and 54% of the atoms' spin on one C and one N, it has 1 N at 1.44 Å and 2 Hf at 2.14 to 2.21 Å, where N had 4 Hf at 2.11 to 2.17 Å (of which 2 Hf are now 2.41 to 2.49 Å away), and lies 0.7 Å off the site.", "The remaining notes are on the crystal's structure and ground state.", "The crystal lies 15 meV per atom above another structure of this formula, one built by analogy with a form of Zr₂N₂S, in space group P6_3/mmc."], "on_the_method": {"known_error": "Only two deep acceptors' levels were checked, which were 0.06 and 0.13 eV deeper than measured."}}, "run_times": {"this_property": ["Our DFT code, r²SCAN single point (5 atoms, 196 k-points): 5 s on 4 vCPUs (AMD EPYC).", "Our DFT code, HSE06 single point (5 atoms, 243 k-points): 13 s on 16 vCPUs (AMD EPYC).", "Our DFT code, r²SCAN single point with band energies (5 atoms, 320 k-points, bands at 4 k-points): 5 s on 4 vCPUs (AMD EPYC).", "Our DFT code, r²SCAN DFPT Γ-point phonons, permittivity and Born charges with their ground state (5 atoms, 243 k-points, further k-points of its own for the field's response): 32 s on 4 vCPUs (AMD EPYC).", "pydefect, finite-size charge corrections, 26 runs: 2 to 5 s each on 4 vCPUs, summing to 66 s.", "Its runs, timed or not, include those on the perfect crystal, and the semilocal search for the defect's structures."]}}